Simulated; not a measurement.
{"title": "The residual resistivity of RuSi (CsCl type) with Ru on sites of Si, 6.1 for each 100 of all its sites, which is 12% of its Si sites", "composition, at.%": {"Si": 43.9, "Ru": 56.1}, "the perfect crystal": "RuSi (CsCl type), Pm-3m (221)", "series": ["The residual resistivity of RuSi (CsCl type) with Ru on sites of Si", "The residual resistivity of RuSi (CsCl type) with defects, about 6 for each 100 of all the crystal's sites", "The residual resistivity of silicides with the other element on sites of Si, about 6 for each 100 of all the crystal's sites"], "method": "The Kubo–Greenwood formula, summed by our own script on the levels and velocities of plane-wave PAW DFT in VASP 6.6.1, in r²SCAN, PBEsol and LDA, all on structures that PBEsol relaxed at 400 eV on 2×2×2 k-points. Each method has one self-consistent run on each cell, on 8 other inequivalent k-points, at 400 eV, with a Gaussian smearing of 0.1 eV and the PBE PAW datasets Si and Ru. The runs have no spin, and no moments were tried. A periodic cell conducts perfectly by itself, so each one's conductivity, as a mean over directions, was summed with an added scattering rate η of 0.1 to 0.5 eV (a Lorentzian's half width), and fitted to 1/(ρ + aη) + cη. The result is the cells' mean ρ, and the extrapolation is our own. The atoms are at rest, so it leaves out phonons, as well as grain boundaries, surfaces, spin–orbit coupling and localisation beyond the cell.", "structures found by": "Three supercells of different shapes each had 106 Si and 106 Ru sites. In each, 13 random Si atoms were replaced by Ru. Each cell was shaken and relaxed on the learned potential PET-MAD, and PBEsol then relaxed its atoms and its cell. The disorder is frozen in, and wasn't annealed. We didn't calculate whether the crystal would hold so much, or would hold it in this form, so a real film may instead have other defects, clusters or a second phase.", "our tests": "We compared about 680 of our results with about 3 defects for each 100 sites, in PBEsol, with the dilute limit by another method and program, which they needn't match exactly. In hosts with ample carriers, about 530 defects with no spin gave a median of 0.99 times that limit, with four fifths between 0.78 and 1.22 times, and all between 0.3 and 2.5. Another 70 weak scatterers, whose limit is under 5 µΩ·cm, gave 0.8 to 2.3 times, and 34 that were run with spin 0.2 to 1.9. In semimetals and other hosts with few carriers, 46 gave 0.1 to 3.3 times. That leaves out the cases that we call unresolved and ten whose guests lay in another place, and no larger amount was compared. The functionals share these errors, so their spread is no bound on them.", "lab check": "This method narrowly passed its lab check on crystals. r²SCAN (or PBEsol, for three with moments) was off by a factor of 1.32 on average, where our limit for passing is 1.35, against the measured residual resistivities of 21 crystals with 2 to 26% of vacancies or solutes. It gave 0.6 to 1.3 times the measured value, but 3.5 times for one nitride whose perfect crystal is unstable. It put in the right order all ten pairs that differ only in amount, and whose measured values differ by over 20%. None had interstitials or exchanged atoms, and none was of NiAl, TiN, Ru, Mo, Rh or Ir.", "results": {"r²SCAN": {"the residual resistivity, in µΩ·cm": 176, "the same from each cell alone, µΩ·cm": [192, 159, 178], "the same from η of 0.2 to 0.6 eV, µΩ·cm": 184, "the same for the perfect crystal, which should give zero, µΩ·cm": 2.0, "states at the Fermi level, per eV and atom": 0.29, "the perfect crystal's states there": 0.12}, "PBEsol": {"the residual resistivity, in µΩ·cm": 159, "the same from each cell alone, µΩ·cm": [179, 142, 155], "the same from η of 0.2 to 0.6 eV, µΩ·cm": 167, "the same for the perfect crystal, which should give zero, µΩ·cm": 1.7, "states at the Fermi level, per eV and atom": 0.34, "the perfect crystal's states there": 0.14}, "LDA": {"the residual resistivity, in µΩ·cm": 154, "the same from each cell alone, µΩ·cm": [176, 137, 150], "the same from η of 0.2 to 0.6 eV, µΩ·cm": 162, "the same for the perfect crystal, which should give zero, µΩ·cm": 1.7, "states at the Fermi level, per eV and atom": 0.34, "the perfect crystal's states there": 0.14}}, "the methods' range, as % of their mean": 13, "the resistivity over the number of defects for each 100 of all the sites, µΩ·cm": {"r²SCAN": 29, "PBEsol": 26, "LDA": 25}, "each element's rough share of the states at the Fermi level within the atoms' spheres, in r²SCAN, %": {"Si": 7, "Ru": 93}, "the relaxed cells, in PBEsol": {"density, g/cm³": 9.11, "the perfect crystal's density, g/cm³": 8.67, "swelling over the perfect crystal with as many sites, % by volume (unsure by 0.5 points or more)": 1.7, "the largest principal strain of any cell against the perfect crystal, at equal volumes, % (unsure by up to 2 points)": 2.5, "rms move of the atoms from their sites, Å": 0.18, "shortest and typical distance from an atom of the first element to the nearest of the second, Å": {"Si–Si": [2.67, 2.86], "Si–Ru": [2.3, 2.44], "Ru–Ru": [2.44, 2.68]}}, "the first cell": {"vectors, Å": [[0.004, -11.781, 5.934], [2.9, -5.838, -11.76], [14.541, 2.93, 2.945]], "atoms, Å": [["Si", 4.2, -10.21, -7.3], ["Si", 4.13, -16.41, -4.36], ["Si", 4.63, -13.27, -4.69], ["Si", 4.35, -13.21, -1.49], ["Si", 4.32, -10.23, -4.38], ["Si", 4.39, -10.31, -1.49], ["Si", 4.3, -10.32, 1.35], ["Si", 4.49, -10.73, 4.5], ["Si", 4.38, -7.34, -7.31], ["Si", 4.33, -7.3, -4.34], ["Si", 4.39, -7.27, -1.3], ["Si", 4.5, -7.28, 4.53], ["Si", 4.35, -4.35, -7.29], ["Si", 4.41, -4.4, -4.35], ["Si", 4.34, -4.54, -1.28], ["Si", 7.22, -10.03, -7.35], ["Si", 4.45, -13.29, 1.53], ["Si", 4.42, -1.62, -1.45], ["Si", 4.3, -1.58, 1.46], ["Si", 7.27, -16.23, -4.29], ["Si", 7.21, -13.23, -1.63], ["Si", 7.23, -10.21, -4.34], ["Si", 7.31, -10.28, -1.5], ["Si", 7.2, -10.4, 1.35], ["Si", 7.58, -10.39, 4.42], ["Si", 7.25, -7.26, -7.33], ["Si", 7.26, -7.21, -4.4], ["Si", 7.3, -7.38, -1.49], ["Si", 7.07, -7.42, 1.82], ["Si", 9.8, -13.2, -4.78], ["Si", 7.22, -4.39, -7.38], ["Si", 7.24, -4.51, -1.4], ["Si", 7.31, -4.38, 1.53], ["Si", 10.27, -10.19, -7.26], ["Si", 7.51, -1.35, -1.49], ["Si", 7.28, -1.52, 1.57], ["Si", 10.17, -7.3, -7.3], ["Si", 10.14, -4.4, -10.26], ["Si", 10.21, -13.12, -1.58], ["Si", 10.2, -10.24, -4.31], ["Si", 10.22, -10.2, 1.29], ["Si", 10.18, -7.28, -4.37], ["Si", 10.19, -7.37, -1.43], ["Si", 10.18, -7.29, 1.51], ["Si", 10.08, -7.41, 4.47], ["Si", 13.04, -13.19, -4.37], ["Si", 10.21, -4.37, -7.39], ["Si", 10.04, -4.32, -4.4], ["Si", 10.28, -4.39, -1.31], ["Si", 10.18, -4.4, 1.55], ["Si", 10.16, -4.43, 4.48], ["Si", 10.01, -1.6, -4.39], ["Si", 10.21, -1.47, 1.6], ["Si", 13.08, -7.27, -7.25], ["Si", 10.18, 1.53, 1.54], ["Si", 13.18, -13.23, -1.43], ["Si", 13.09, -10.26, -4.39], ["Si", 13.02, -10.27, -1.47], ["Si", 13.15, -10.25, 1.48], ["Si", 12.88, -10.39, 4.42], ["Si", 13.1, -7.29, -4.36], ["Si", 13.1, -7.31, -1.44], ["Si", 13.15, -7.31, 1.54], ["Si", 13.11, -7.4, 4.38], ["Si", 13.0, -7.3, 7.39], ["Si", 13.08, -4.36, -7.28], ["Si", 13.03, -4.38, -4.36], ["Si", 13.08, -4.37, -1.43], ["Si", 13.08, -4.38, 1.52], ["Si", 13.07, -4.37, 4.41], ["Si", 16.02, -10.22, -4.35], ["Si", 13.1, -1.49, -4.42], ["Si", 12.88, -1.36, -1.48], ["Si", 13.08, -1.48, 1.53], ["Si", 13.08, -1.45, 4.47], ["Si", 13.11, 1.49, 1.42], ["Si", 16.21, -4.11, -7.39], ["Si", 16.03, -10.35, -1.42], ["Si", 16.0, -10.3, 1.5], ["Si", 1.45, -13.21, 1.48], ["Si", 15.97, -7.36, -4.36], ["Si", 16.01, -7.35, -1.43], ["Si", 1.47, -10.32, -1.43], ["Si", 1.34, -10.21, 4.15], ["Si", 15.93, -4.4, -4.28], ["Si", 15.99, -4.39, -1.4], ["Si", 1.38, -7.36, -1.48], ["Si", 1.78, -7.63, 1.87], ["Si", 15.94, -1.36, -4.4], ["Si", 1.42, -4.38, -4.39], ["Si", 1.38, -4.42, -1.48], ["Si", 1.42, -4.33, 1.53], ["Si", 1.5, -1.56, -1.52], ["Ru", 17.4, -8.77, -5.87], ["Ru", 14.62, -8.79, 8.44], ["Ru", 2.86, -14.62, -5.9], ["Ru", 2.91, -14.66, -2.81], ["Ru", 2.88, -11.72, -5.82], ["Ru", 2.9, -11.73, -2.92], ["Ru", 2.92, -11.8, -0.01], ["Ru", 2.99, -11.93, 2.94], ["Ru", 2.84, -8.79, -8.74], ["Ru", 2.87, -8.78, -5.85], ["Ru", 2.91, -8.8, -2.98], ["Ru", 4.34, -7.27, 1.72], ["Ru", 2.95, -8.84, -0.16], ["Ru", 3.34, -9.15, 3.28], ["Ru", 2.86, -5.86, -8.42], ["Ru", 2.88, -5.85, -5.67], ["Ru", 2.91, -5.88, -2.78], ["Ru", 4.33, -4.64, 1.37], ["Ru", 2.62, -6.01, 0.13], ["Ru", 2.86, -5.62, 3.12], ["Ru", 2.9, -2.92, -5.84], ["Ru", 2.88, -3.0, -2.94], ["Ru", 2.82, -3.06, -0.03], ["Ru", 3.01, -0.27, -0.07], ["Ru", 7.22, -13.28, -4.77], ["Ru", 5.72, -15.19, -5.79], ["Ru", 5.77, -14.72, -2.92], ["Ru", 5.77, -11.42, -5.87], ["Ru", 5.79, -11.73, -2.95], ["Ru", 5.79, -11.84, 0.0], ["Ru", 5.92, -11.98, 3.01], ["Ru", 5.77, -8.69, -8.8], ["Ru", 5.79, -8.63, -5.83], ["Ru", 5.82, -8.8, -2.92], ["Ru", 5.82, -8.9, -0.01], ["Ru", 7.01, -7.42, 4.45], ["Ru", 5.92, -9.21, 2.94], ["Ru", 5.8, -9.27, 5.8], ["Ru", 5.82, -5.83, -8.76], ["Ru", 7.45, -4.21, -4.43], ["Ru", 5.79, -5.79, -5.85], ["Ru", 5.8, -5.9, -2.87], ["Ru", 6.08, -6.02, 0.09], ["Ru", 5.88, -5.59, 3.08], ["Ru", 7.5, -1.73, -4.36], ["Ru", 5.78, -2.92, -5.94], ["Ru", 5.78, -3.04, -2.84], ["Ru", 5.88, -3.06, 0.02], ["Ru", 5.79, -2.83, 2.96], ["Ru", 5.9, -0.25, 0.03], ["Ru", 8.78, -14.67, -3.09], ["Ru", 8.67, -11.35, -5.88], ["Ru", 10.16, -10.29, -1.38], ["Ru", 8.71, -11.74, -3.02], ["Ru", 8.61, -11.84, -0.16], ["Ru", 10.16, -10.49, 4.46], ["Ru", 8.83, -11.57, 2.61], ["Ru", 8.71, -8.6, -5.84], ["Ru", 8.71, -8.78, -2.94], ["Ru", 8.67, -8.7, 0.03], ["Ru", 8.81, -8.76, 2.89], ["Ru", 8.71, -8.83, 6.04], ["Ru", 8.72, -5.81, -8.82], ["Ru", 8.72, -5.8, -5.95], ["Ru", 8.73, -5.94, -2.89], ["Ru", 8.86, -5.83, 0.03], ["Ru", 8.75, -5.84, 2.98], ["Ru", 8.69, -2.89, -6.27], ["Ru", 10.08, -1.19, -1.51], ["Ru", 8.72, -3.12, -2.57], ["Ru", 8.78, -2.91, 0.21], ["Ru", 8.71, -2.92, 3.08], ["Ru", 8.77, 0.02, 0.33], ["Ru", 11.69, -14.69, -2.8], ["Ru", 11.58, -11.7, -5.83], ["Ru", 11.69, -11.71, -2.95], ["Ru", 11.72, -11.8, -0.07], ["Ru", 11.61, -11.75, 2.69], ["Ru", 11.63, -8.76, -5.79], ["Ru", 11.65, -8.73, -2.91], ["Ru", 11.68, -8.7, 0.04], ["Ru", 11.66, -8.79, 2.93], ["Ru", 11.6, -8.79, 5.94], ["Ru", 11.62, -5.85, -8.65], ["Ru", 11.59, -5.82, -5.77], ["Ru", 11.62, -5.82, -2.86], ["Ru", 11.71, -5.83, 0.08], ["Ru", 11.64, -5.86, 2.99], ["Ru", 11.53, -5.88, 5.91], ["Ru", 11.58, -2.9, -5.82], ["Ru", 11.59, -2.92, -2.92], ["Ru", 11.66, -2.89, 0.08], ["Ru", 11.57, -2.93, 3.02], ["Ru", 11.61, 0.02, 0.27], ["Ru", 11.66, 0.05, 3.13], ["Ru", 16.2, -13.38, -1.43], ["Ru", 14.54, -14.67, -2.94], ["Ru", 14.53, -11.72, -2.89], ["Ru", 14.56, -11.75, 0.06], ["Ru", 14.51, -11.77, 3.0], ["Ru", 14.52, -8.79, -5.84], ["Ru", 14.53, -8.8, -2.92], ["Ru", 14.54, -8.83, -0.02], ["Ru", 1.62, -10.1, 1.66], ["Ru", 14.57, -8.82, 2.88], ["Ru", 14.46, -8.93, 5.71], ["Ru", 14.51, -5.86, -5.75], ["Ru", 14.52, -5.86, -2.85], ["Ru", 14.57, -5.89, 0.04], ["Ru", 14.53, -5.86, 2.96], ["Ru", 4.66, -13.36, -7.39], ["Ru", 14.3, -5.86, 5.88], ["Ru", 14.49, -2.95, -5.82], ["Ru", 14.5, -2.92, -2.9], ["Ru", 14.53, -2.96, 0.01], ["Ru", 14.41, -2.9, 2.93], ["Ru", 14.49, -0.05, -0.04], ["Ru", 4.14, -7.13, -10.3], ["Ru", 14.51, -0.01, 2.87]]}, "run_times": ["relaxations with the learned potential PET-MAD, and not DFT, 4 runs (212 atoms): 35 to 55 s each on 4 vCPUs (AMD EPYC, Intel Xeon).", "PBEsol relaxation, in VASP, 8 runs (212 atoms): 320 to 4,702 s each on 32 vCPUs (AMD EPYC).", "r²SCAN single point with optical matrix elements, in VASP, 6 runs (212 atoms): 1,211 to 2,898 s each on 32 vCPUs (AMD EPYC, Intel Xeon).", "PBEsol single point with optical matrix elements, in VASP, 6 runs (212 atoms): 935 to 2,338 s each on 32 vCPUs (AMD EPYC).", "LDA single point with optical matrix elements, in VASP, 6 runs (212 atoms): 882 to 2,721 s each on 32 vCPUs (AMD EPYC, Intel Xeon)."]}